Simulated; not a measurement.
{"formula": "Zn4Te3Se", "space_group": "P-43m", "property": "core-level shift in X-ray photoemission", "of": {"line": "Se 3d", "reference": "2H-NbSe₂, in space group 194"}, "method": {"name": "r²SCAN without spin–orbit coupling, with a core electron taken out of one atom in a supercell of 32 atoms, and the valence electrons relaxed (ΔSCF). Our own script subtracts the reference crystal's result", "program": "VASP 6.6.1, with our DFT code and pydefect 0.10.1 for a charged supercell's images", "known_error": "In our tests on 31 lines of mostly covalent crystals with a gap and no oxygen or halogen, it missed the measured shifts by 0.3 eV on average, usually too high, and by about 0.9 in diamond, AlN and ZnS, while in ionic oxides most shifts were about 1 eV too high."}, "notes": ["The hole leaves the supercell charged. The screening part includes a correction of +0.29 eV for its periodic images, with the electrons' permittivity of 7.5 that our DFT code gives in r²SCAN.", "Counted from the valence band's top, as the known error's measurements of such crystals are too, a shift tells as much of that top as of the atom's charge. Counted from the Fermi level, as most spectra are, the line would lie higher by up to that top's real distance from the conduction band. The top is r²SCAN's, whose error differs between kinds of state, so a small shift between two crystals with unlike tops may be the functional's.", "If the valence band's top is mainly of the p states of Te, spin–orbit coupling would raise it, and the shift with it, by tenths of an eV.", "A positive shift is a higher binding energy than the reference's. The initial-state part is from the level's depth in the ground state, and the screening part is positive where the hole is screened less well than in the reference. Satellites, vibrations and surfaces are left out.", "The level's depth is from the crystal's own cell, and the screening part from two runs of the supercell with the same settings, with the hole and without. There the hole's atom is a species of its own, and the others may have softer PAW files.", "The reference was calculated at its measured structure.", "The remaining notes are on the crystal's structure and ground state.", "The gap in r²SCAN+rVV10 is typically 20 to 30% too narrow, by our tests.", "With spin–orbit coupling a gap in r²SCAN+rVV10 is usually too narrow, so it needn't be nearer the real one than the gap without."], "values": {"binding_energy_from_the_valence_band_top_eV": 53.87, "binding_energy_shift_eV": 0.77, "initial_state_part_eV": 0.14, "screening_part_eV": 0.63, "counted_from": "the valence band's top", "reference_counted_from": "the Fermi level"}, "structure": {"cell": {"a": 5.974}, "sites": [["Zn", "4e", 0.2406, 0.2406, 0.2406], ["Te", "3c", 0, 0.5, 0.5], ["Se", "1a", 0, 0, 0]], "relaxed_in": "r²SCAN+rVV10", "starting_structure": "an ordered model of a disordered alloy, made by putting other elements into a structure from the Materials Project or the Crystallography Open Database and relaxing it with the learned potential PET-OMat"}, "ground_state": {"method": "r²SCAN+rVV10", "program": "our DFT code", "energy_above_hull_meV_per_atom": 18, "magnetic_order": "none"}, "run_times": {"this_property": ["Our DFT code, r²SCAN DFPT permittivity and Born charges with their ground state (8 atoms, 5×5×5 k-mesh, 5×5×5 k-mesh for the density and further k-points of its own for the field's response): 55 s on 4 vCPUs (AMD EPYC).", "pydefect, image-charge correction: 2 s on 4 vCPUs (AMD EPYC).", "Its runs, timed or not, include those on its reference."]}}